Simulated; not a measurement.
{"fragment": "SiH3N(CH3)2", "formula": "SiC2H9N", "face": "hexagonal MoSi₂(10-11)", "about": "Part of a network of reactions for the thermal atomic layer deposition of MoSi2 on itself. The slab was cut from the crystal at rev-vdW-DF2's lattice (a = 4.612, c = 6.600 Å), and is 6.8 Å thick, with its lowest 45% of atoms held and Si outermost. In rev-vdW-DF2 it had the lowest surface energy, by only 0.7%, of 24 endings of 6 low-index faces that aren't polar, each in its smallest cell, at chemical potentials midway between those of the film's equilibria with its two neighbouring solids. In rev-vdW-DF2's tests of this slab with Cl, CO and an adatom, a finer k-mesh than the energies' moved an energy of adsorption by up to 0.02 eV (1.5%), a wider cell (where the site was the same) by 0.02 eV (1.3%), and more held layers by 0.03 eV (2.0%), where the percentages are of those energies' mean size. The solid MoSi2 of a cycle's reactions is the usual form, against which this one's static energy is +0.028 eV an atom in rev-vdW-DF2. The film is taken to be this form of the crystal, though it may grow in another, or be amorphous.", "method": "Plane-wave PAW DFT. rev-vdW-DF2 made the structures and vibrations, from starts that learned potentials proposed, and r²SCAN+rVV10, optB88-vdW and RPBE are single points on those structures. optB88-vdW is close kin to rev-vdW-DF2, so their agreement shows little, and RPBE has no dispersion, so it binds large fragments too weakly. A star marks what is adsorbed. Each fragment is alone in its cell on a clean face, where a film that grows is crowded and rough. Energies are electronic, with no zero-point energy unless they say so. The slab is Mo18Si42, with its lowest 27 atoms held, in a cell of 1.07 nm² by 25 Å, with a dipole correction. Its k-mesh is 2×2 shifted for structures and 3×3 for energies, which are extrapolated from a Gaussian smearing of 0.2 eV. Each energy had a search for lower electronic states. rev-vdW-DF2's also tested for a magnet, and the other methods have spin only where it found one. Free molecules and solids were relaxed in rev-vdW-DF2 too, in cells and meshes of their own, and each method has one cutoff for them and the slab. Atoms count as bonded within 1.22 times the sum of their covalent radii plus 0.1 Å, and hollows of different stacking aren't told apart. Wavenumbers are with the slab held still, so by the reduced mass the stretch of a bond to one of its atoms is too low, by up to about half where that atom is much the lighter.", "search": "The learned potential PET-MAD relaxed 112 starts, which were made by bringing the free molecule down onto the face, so a form that lies behind a barrier isn't among them. It then tried 64 changes to the lowest. Another learned potential relaxed 144 more starts. DFT relaxed 5 of the proposed structures.", "known_errors": ["Against 9 binding energies of H, O and small molecules on Ru, Rh and Ir, derived from measurements, the mean absolute error was 0.33 eV (29% of the mean size) in rev-vdW-DF2, 0.49 (43%) in r²SCAN+rVV10, 0.33 (29%) in optB88-vdW and 0.29 (25%) in RPBE. In rev-vdW-DF2, all of them were too strong. RPBE's error is mostly that of NH₃ and two alkanes, which it binds too weakly or not at all. In rev-vdW-DF2, 7 differences between them of over 0.2 eV (0.61 on average) were 25% off, and 100% had the right sign. So rev-vdW-DF2 missed our pass mark (0.2 eV and 25%, with differences under 50% off and 85% right in sign). Trends between faces are barely tested. No measured case had a halogen, a precursor or a large ligand, or was on Mo or a compound.", "A random 75 early fragments were searched again, about three times as hard and from another seed. In rev-vdW-DF2 that found a state over 0.1 eV lower (3% of a mean formation energy) in 6 of them, by at most 0.8 eV. The larger ones among them had had about 50 to 65 starts on PET-MAD, where later ones have 112."], "first_starts_that_became_something_else_on_PET-MAD": {"SiH2N(CH3)2* + H*": 4}, "adsorption_energy_eV": {"reaction": "SiH3N(CH3)2(g) → SiH3N(CH3)2*", "rev-vdW-DF2": -0.7, "r²SCAN+rVV10": -0.74, "optB88-vdW": -0.76, "RPBE": 0.27, "range": "1.03 eV, 167% of their mean size (0.06 eV without RPBE)", "signs": "differ, but only by RPBE's"}, "formation_energy_eV": {"reaction": "2 CH4(g) + NH3(g) + SiH4(g) → SiH3N(CH3)2* + 3 H2(g)", "rev-vdW-DF2": 0.92, "r²SCAN+rVV10": 1.11, "optB88-vdW": 0.82, "RPBE": 2.4, "range": "1.58 eV, 120% of their mean size (0.29 eV without RPBE)", "signs": "agree"}, "desorption": {"about": "Whole, by detailed balance with an ideal gas, assuming that every collision sticks with no barrier, on 15 sites a nm². It may react sooner. The adsorbate's atoms vibrate harmonically on a rigid slab, with imaginary modes and those under 50 cm⁻¹ raised to that, which understates the entropy of what is loosely bound.", "°C": [200, 300, 400], "rev-vdW-DF2_zero_point_change_on_adsorbing_eV": 0.05, "free_energy_of_adsorption_at_10_Pa_eV": {"rev-vdW-DF2": [0.64, 0.9, 1.16], "r²SCAN+rVV10": [0.6, 0.86, 1.12], "optB88-vdW": [0.58, 0.84, 1.1]}, "log10_rate_constant_per_s": {"rev-vdW-DF2": [10.7, 11.8, 12.6], "r²SCAN+rVV10": [10.3, 11.5, 12.3], "optB88-vdW": [10.1, 11.3, 12.1], "range": [0.6, 0.5, 0.5]}, "unbound_at_this_structure_or_too_weakly_bound_for_a_rate_in": ["RPBE"]}, "in_rev-vdW-DF2": {"bonded": "N to 1 Si", "bonds_to_the_slab_Å": {"N5–Si(s)": [2.19]}, "own_bonds_Å": {"C1–N5": 1.49, "N5–C6": 1.49, "N5–Si10": 1.81, "Si10–H11": 1.48, "Si10–H12": 1.5, "Si10–H13": 1.49}, "bader_charge_e": 0.02, "bader_charges_e": {"C1": 0.27, "N5": -1.45, "C6": 0.27, "Si10": 2.71}, "work_function_eV": {"clean": 5.07, "with_it": 3.95}, "largest_move_of_a_slab_atom_Å": 0.16, "wavenumbers_cm-1": "42 51 69 100 150 189 212 232 244 274 314 388 597 649 673 869 894 899 917 1008 1074 1102 1140 1210 1383 1407 1420 1428 1440 1447 2145 2194 2215 2912 2919 2981 2988 3016 3020", "poses_and_their_eV_above_it_on_the_structures_mesh": [["N to 1 Si", 0.0], ["N to 1 Si", 0.03], ["N to 1 Si", 0.1]], "structure_Å": "C1 0.00 0.00 2.38; H2 -0.04 1.03 2.00; H3 -0.29 -0.01 3.44; H4 -0.72 -0.60 1.79; N5 1.36 -0.56 2.21; C6 1.41 -1.93 2.80; H7 2.41 -2.37 2.64; H8 1.19 -1.89 3.88; H9 0.67 -2.57 2.29; Si10 2.63 0.52 2.92; H11 3.95 -0.11 2.69; H12 2.33 0.60 4.38; H13 2.48 1.85 2.27; Si(s) 1.95 -0.71 0.11"}, "run_times": ["a search for a fragment's poses with the learned potential PET-MAD (73 atoms): 745 s on 16 vCPUs (Intel Xeon).", "relaxations with a learned potential, and not DFT (73 atoms): 37 s on one shared H100.", "rev-vdW-DF2 relaxation of a slab, 6 runs (60 to 73 atoms): 35 to 318 s each on 16 vCPUs (AMD EPYC, Intel Xeon).", "rev-vdW-DF2 single point on a slab, with a search for lower electronic states, 3 runs (60 to 73 atoms): 21 to 237 s each on 16 vCPUs (AMD EPYC, Intel Xeon).", "r²SCAN+rVV10 single point on a slab, with a search for lower electronic states, 2 runs (60 to 73 atoms): 94 to 119 s each on 16 vCPUs (AMD EPYC, Intel Xeon).", "optB88-vdW single point on a slab, with a search for lower electronic states, 2 runs (60 to 73 atoms): 38 to 93 s each on 16 vCPUs (Intel Xeon).", "RPBE single point on a slab, with a search for lower electronic states, 2 runs (60 to 73 atoms): 33 to 35 s each on 16 vCPUs (Intel Xeon).", "rev-vdW-DF2 force constants of an adsorbate by finite differences in the DFT code, 3 runs (73 atoms): 219 to 825 s each on 16 vCPUs (AMD EPYC, Intel Xeon)."]}